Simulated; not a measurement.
{"formula": "Mg3AuIn", "space_group": "Pm-3m", "property": "Mössbauer parameters", "of": {"nucleus": "197Au"}, "method": {"name": "r²SCAN", "program": "dft", "known_error": "Those of linear gold(I) were 11 to 38% too small, and those of square-planar gold(III) up to 1.9 mm/s off, most of all where the measured one is near zero."}, "notes": ["Spin–orbit coupling is left out, which can move the gradients at and beside Au and In. In our tests it moved some heavy elements' by next to nothing, and Bi's in Bi₂Se₃ by over half.", "The line was fitted to shifts from −1.47 to +2.45 mm/s, so one outside that range may be further off."], "values": {"sites": {"Au": {"isomer_shift_mm_per_s": null, "quadrupole_splitting_mm_per_s": -1.84, "Vzz_1e21_V_per_m2": -17.3, "asymmetry": 0, "Vzz_axis": "along ⟨100⟩"}}}, "structure": {"cell": {"a": 6.751}, "sites": [["Mg", "1a", 0, 0, 0], ["Mg", "8g", 0.2718, 0.2718, 0.2718], ["Au", "3c", 0, 0.5, 0.5], ["In", "3d", 0.5, 0, 0]], "relaxed_in": "r²SCAN", "starting_structure": "a calculated one from the Alexandria database"}, "ground_state": {"method": "r²SCAN", "program": "dft", "energy_above_hull_meV_per_atom": 39, "magnetic_order": "none"}, "notes_on_the_results": {"notes": ["The parameters are for atoms at rest. Velocities are for the γ ray of 77.3 keV. The splitting has the sign of eQVzz, for the ground level's tabulated quadrupole moment Q of +547 mb (Stone, IAEA, INDC(NDS)-0833, 2021).", "At Au the isomer shift comes out as +5.09 mm/s.", "By Löwdin's projections in the DFT code, Au's d orbitals hold 9.78 electrons, and dxy + dx²−y² − (dxz + dyz)/2 − dz² is 0.00, with z along the axis of Vzz. These counts move charge from anions to cations, so they compare only between sites with like neighbours, and to about 0.03 electron. A positive imbalance makes Vzz more positive, but uneven p orbitals, which aren't counted, often outweigh it.", "The isomer shift is against a source in Pt, from the density at the nucleus by a straight line that is fitted to the measured shifts of 12 sites. It misses those by nearly a fifth of their range, so the shift isn't given as a value."]}, "run_times": {"this_property": ["r²SCAN single point with electric field gradients (15 atoms, 686 k-points): 25 s on 4 vCPUs (Intel Xeon).", "r²SCAN single point with electric field gradients on a coarser k-mesh as a check (15 atoms, 500 k-points): 25 s on 4 vCPUs (Intel Xeon).", "r²SCAN single point (15 atoms, 500 k-points): 49 s on 4 vCPUs (Intel Xeon).", "Together these used 6.6 vCPU-minutes."]}}